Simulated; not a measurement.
{"series": "H₂ molecules in amorphous In–Ga oxide (In:Ga = 3:1)", "what_changes": "the site", "about": "These values are gathered from the members' own records, and the series may have further members that aren't given here. A pair of members is compared in the methods that have both. The methods disagree on it if two put it in opposite orders, each by more than any stated margin, and it's otherwise too close to tell if one is within that margin. Signs are counted likewise. A percentage is null where the mean size is within the margin. Agreement between methods doesn't show that they're right.", "quantities": [{"quantity": "the formation energy at charge 0, where H₂ stays whole, in eV", "methods_and_checks": ["Plane-wave PAW DFT, in periodic amorphous cells of about 72 metal atoms that a learned potential quenched and r²SCAN relaxed. r²SCAN found the structures, and the hybrids are single points there. DD-PBE0 has 1/ε∞ of exact exchange, and HISS is a double range-separated hybrid. \"HSE06, relaxed\" is no single point, but has each structure converged again in HSE06. At each charge DFT relaxed starting structures about the site, and for a full shell that stayed there a learned potential proposed more. The lowest form at the site was taken, which needn't be the lowest in the cell. Where hops were searched, it then settled, step by step, into any lower minimum that it reaches with its electrons kept, either over less than 0.2 eV or, if that minimum is no hop away, by a way no higher than its lowest hop. Values are for the settled form unless they say otherwise. Only intact H₂ was searched, and a split pair may lie lower. Its turning is treated as a harmonic vibration, which is crude in a wide void. A formation energy has the Fermi level at the conduction edge, counts O from ½O₂ and H from ½H₂ at rest, and has Kumagai and Oba's correction for a charge's images. A level (q/q′) is the Fermi level at which those charges tie. Levels are counted from the same method's conduction edge in the perfect cell, with its atoms at rest, so a negative one is in the gap and a positive one in the band. A site that has no such form, as one that traps nothing, has no value. From each method's conduction edge, 29 levels lay on average 0.57 eV higher in r²SCAN than in the RPA with G₀W₀'s edge, and 0.40 higher in HSE06 (19 and 14% of G₀W₀'s gap). DD-PBE0's and HISS's differed from the RPA's by 2 and 5% of it (root mean squares), though their gaps are 17% wider. In a larger sample r²SCAN's offset from the RPA was about 60% greater in Ga₂O₃ than in In-rich films, and HSE06's 35% (from seven and eight levels), so both probably understate a fall in levels with Ga. Shallow forms may ionise in a larger cell, and are commonest in films with little Ga. We found no measured energy of H₂ in such a film, so that is unchecked. In crystalline ZnO, r²SCAN's harmonic H–H stretch was 1.4% under the one that measured lines imply."], "members": [{"member": "cell 1, site 112", "r²SCAN": 0.19, "HSE06": 0.3, "DD-PBE0": 0.29, "HISS": 0.24, "HSE06, relaxed": 0.3}, {"member": "cell 2, site 149", "r²SCAN": 0.28, "HSE06": 0.42, "DD-PBE0": 0.41, "HISS": 0.42, "HSE06, relaxed": 0.38}, {"member": "cell 3, site 104", "r²SCAN": 0.14, "HSE06": 0.24, "DD-PBE0": 0.23, "HISS": 0.17, "HSE06, relaxed": 0.24}, {"member": "cell 4, site 83", "r²SCAN": 0.22, "HSE06": 0.35, "DD-PBE0": 0.34, "HISS": 0.3, "HSE06, relaxed": 0.34}, {"member": "cell 5, site 119", "r²SCAN": 0.24, "HSE06": 0.31, "DD-PBE0": 0.3, "HISS": 0.21, "HSE06, relaxed": 0.31}, {"member": "cell 7, site 178", "r²SCAN": 0.3, "HSE06": 0.39, "DD-PBE0": 0.38, "HISS": 0.31, "HSE06, relaxed": 0.4}, {"member": "cell 8, site 117", "r²SCAN": 0.34, "HSE06": 0.42, "DD-PBE0": 0.41, "HISS": 0.32, "HSE06, relaxed": 0.42}], "agreement": {"margin": 0.05, "all methods": {"on_each_member's_sign": {"agree": 7, "disagree": 0}, "on_each_pair's_order": {"agree": 9, "disagree": 1, "too_close_to_tell": 11}}, "HSE06 against r²SCAN": {"on_each_member's_sign": {"agree": 7, "disagree": 0}, "on_each_pair's_order": {"agree": 12, "disagree": 0, "too_close_to_tell": 9}, "mean_difference": 0.103, "mean_absolute_difference_as_percent_of_the_mean_size": 42.1, "mean_absolute_difference_in_changes_between_members_as_percent_of_their_mean_size": 37.5}, "DD-PBE0 against r²SCAN": {"on_each_member's_sign": {"agree": 7, "disagree": 0}, "on_each_pair's_order": {"agree": 12, "disagree": 0, "too_close_to_tell": 9}, "mean_difference": 0.0929, "mean_absolute_difference_as_percent_of_the_mean_size": 38.0, "mean_absolute_difference_in_changes_between_members_as_percent_of_their_mean_size": 37.5}, "HISS against r²SCAN": {"on_each_member's_sign": {"agree": 7, "disagree": 0}, "on_each_pair's_order": {"agree": 10, "disagree": 1, "too_close_to_tell": 10}, "mean_difference": 0.0371, "mean_absolute_difference_as_percent_of_the_mean_size": 21.1, "mean_absolute_difference_in_changes_between_members_as_percent_of_their_mean_size": 85.2}, "HSE06, relaxed against r²SCAN": {"on_each_member's_sign": {"agree": 7, "disagree": 0}, "on_each_pair's_order": {"agree": 12, "disagree": 0, "too_close_to_tell": 9}, "mean_difference": 0.0971, "mean_absolute_difference_as_percent_of_the_mean_size": 39.8, "mean_absolute_difference_in_changes_between_members_as_percent_of_their_mean_size": 23.9}}}, {"quantity": "the barrier of the lowest hop found at charge 0 (from H₂ to one H on metal and a hydroxyl), in eV", "methods_and_checks": ["Plane-wave PAW DFT, in periodic amorphous cells of about 72 metal atoms that a learned potential quenched and r²SCAN relaxed. r²SCAN found the structures, and the hybrids are single points there. DD-PBE0 has 1/ε∞ of exact exchange, and HISS is a double range-separated hybrid. \"HSE06, relaxed\" is no single point, but has each structure converged again in HSE06. At each charge DFT relaxed starting structures about the site, and for a full shell that stayed there a learned potential proposed more. The lowest form at the site was taken, which needn't be the lowest in the cell. Where hops were searched, it then settled, step by step, into any lower minimum that it reaches with its electrons kept, either over less than 0.2 eV or, if that minimum is no hop away, by a way no higher than its lowest hop. Values are for the settled form unless they say otherwise. Only intact H₂ was searched, and a split pair may lie lower. Its turning is treated as a harmonic vibration, which is crude in a wide void. A hop moves an O or H by over 1.5 Å to another site, or changes what an H is bonded to. It keeps any trapped electrons at every minimum and saddle on its way, and in r²SCAN has a barrier back of at least 0.15 eV. Its barrier is r²SCAN's highest saddle over the start, with no zero-point energy or correction for images. Where it has several, those within 0.1 eV of that one were tested too, and some lower ones, as where its prefactor is large. Its rate adds the waiting time over any of them that lengthens the wait by a quarter or more in some method. An untested one may still be the slowest. A rate is along that one way, and counts no time in any minimum but the start. A hop's end may fall further. A single hop may be undone, so these aren't the activation energies of diffusion. A hop is a site's lowest of its sort in r²SCAN, even where the defect would sooner ionise. A site has no value where none of that sort was converged, and may have none where its search suggests a lower one, so those that have one needn't be typical. Nor has it one in a method in which the hop is shallow, with a filled level at its start or a counted saddle over the conduction edge or within 0.3 eV of it. Against the RPA at the same structures, 36 barriers of defects with H were on average 12% lower in r²SCAN, and 7 to 8% in HSE06 and DD-PBE0, while HISS's scattered by 12%. For 24 of bare vacancies, the root mean square difference was 5% in HSE06 and DD-PBE0, 10% in r²SCAN and 14% in HISS. Converged again in cells eight times as large, in r²SCAN at the lower cutoff, 61 barriers moved by 0.10 eV (root mean square; 12% of their mean), and most where the defect rearranges the film widely. Nine more had saddles whose filled level lay over r²SCAN's conduction edge or within 0.3 eV of it, and at least four of those ionised. Even with their electrons kept at the defect, the nine fell by 25% on average (17% in HSE06 at those structures), and two by over 75%. We found no measured barrier or rate that is known to be this defect's, so these values are unchecked. Models of films' anneals and transistors' drift that were built on like calculations have missed their tests against measurements."], "members": [{"member": "cell 1, site 112", "r²SCAN": 0.6, "HSE06": 0.68, "DD-PBE0": 0.69, "HISS": 0.88, "HSE06, relaxed": 0.67}, {"member": "cell 2, site 149", "r²SCAN": 0.55, "HSE06": 0.46, "DD-PBE0": 0.46, "HISS": 0.46, "HSE06, relaxed": 0.54}, {"member": "cell 3, site 104", "r²SCAN": 0.64, "HSE06": 0.7, "DD-PBE0": 0.71, "HISS": 0.88, "HSE06, relaxed": 0.7}, {"member": "cell 4, site 83", "r²SCAN": 0.48, "HSE06": 0.49, "DD-PBE0": 0.5, "HISS": 0.6, "HSE06, relaxed": 0.49}, {"member": "cell 5, site 119", "r²SCAN": 0.69, "HSE06": 0.77, "DD-PBE0": 0.78, "HISS": 0.97, "HSE06, relaxed": 0.76}, {"member": "cell 7, site 178", "r²SCAN": 0.84, "HSE06": 0.71, "DD-PBE0": 0.72, "HISS": 0.67, "HSE06, relaxed": 0.71}, {"member": "cell 8, site 117", "r²SCAN": 0.32, "HSE06": 0.44, "DD-PBE0": 0.45, "HISS": 0.64, "HSE06, relaxed": 0.45}], "agreement": {"margin": 0.05, "all methods": {"on_each_member's_sign": {"agree": 7, "disagree": 0}, "on_each_pair's_order": {"agree": 11, "disagree": 5, "too_close_to_tell": 5}}, "HSE06 against r²SCAN": {"on_each_member's_sign": {"agree": 7, "disagree": 0}, "on_each_pair's_order": {"agree": 12, "disagree": 1, "too_close_to_tell": 8}, "mean_difference": 0.0186, "mean_absolute_difference_as_percent_of_the_mean_size": 13.8, "mean_absolute_difference_in_changes_between_members_as_percent_of_their_mean_size": 56.0}, "DD-PBE0 against r²SCAN": {"on_each_member's_sign": {"agree": 7, "disagree": 0}, "on_each_pair's_order": {"agree": 12, "disagree": 1, "too_close_to_tell": 8}, "mean_difference": 0.0271, "mean_absolute_difference_as_percent_of_the_mean_size": 14.8, "mean_absolute_difference_in_changes_between_members_as_percent_of_their_mean_size": 57.0}, "HISS against r²SCAN": {"on_each_member's_sign": {"agree": 7, "disagree": 0}, "on_each_pair's_order": {"agree": 11, "disagree": 5, "too_close_to_tell": 5}, "mean_difference": 0.14, "mean_absolute_difference_as_percent_of_the_mean_size": 36.4, "mean_absolute_difference_in_changes_between_members_as_percent_of_their_mean_size": 114.5}, "HSE06, relaxed against r²SCAN": {"on_each_member's_sign": {"agree": 7, "disagree": 0}, "on_each_pair's_order": {"agree": 13, "disagree": 0, "too_close_to_tell": 8}, "mean_difference": 0.0286, "mean_absolute_difference_as_percent_of_the_mean_size": 11.7, "mean_absolute_difference_in_changes_between_members_as_percent_of_their_mean_size": 48.3}}}, {"quantity": "the barrier of the lowest hop found at charge 0 (H₂ moves to another place), in eV", "methods_and_checks": ["Plane-wave PAW DFT, in periodic amorphous cells of about 72 metal atoms that a learned potential quenched and r²SCAN relaxed. r²SCAN found the structures, and the hybrids are single points there. DD-PBE0 has 1/ε∞ of exact exchange, and HISS is a double range-separated hybrid. \"HSE06, relaxed\" is no single point, but has each structure converged again in HSE06. At each charge DFT relaxed starting structures about the site, and for a full shell that stayed there a learned potential proposed more. The lowest form at the site was taken, which needn't be the lowest in the cell. Where hops were searched, it then settled, step by step, into any lower minimum that it reaches with its electrons kept, either over less than 0.2 eV or, if that minimum is no hop away, by a way no higher than its lowest hop. Values are for the settled form unless they say otherwise. Only intact H₂ was searched, and a split pair may lie lower. Its turning is treated as a harmonic vibration, which is crude in a wide void. A hop moves an O or H by over 1.5 Å to another site, or changes what an H is bonded to. It keeps any trapped electrons at every minimum and saddle on its way, and in r²SCAN has a barrier back of at least 0.15 eV. Its barrier is r²SCAN's highest saddle over the start, with no zero-point energy or correction for images. Where it has several, those within 0.1 eV of that one were tested too, and some lower ones, as where its prefactor is large. Its rate adds the waiting time over any of them that lengthens the wait by a quarter or more in some method. An untested one may still be the slowest. A rate is along that one way, and counts no time in any minimum but the start. A hop's end may fall further. A single hop may be undone, so these aren't the activation energies of diffusion. A hop is a site's lowest of its sort in r²SCAN, even where the defect would sooner ionise. A site has no value where none of that sort was converged, and may have none where its search suggests a lower one, so those that have one needn't be typical. Nor has it one in a method in which the hop is shallow, with a filled level at its start or a counted saddle over the conduction edge or within 0.3 eV of it. Against the RPA at the same structures, 36 barriers of defects with H were on average 12% lower in r²SCAN, and 7 to 8% in HSE06 and DD-PBE0, while HISS's scattered by 12%. For 24 of bare vacancies, the root mean square difference was 5% in HSE06 and DD-PBE0, 10% in r²SCAN and 14% in HISS. Converged again in cells eight times as large, in r²SCAN at the lower cutoff, 61 barriers moved by 0.10 eV (root mean square; 12% of their mean), and most where the defect rearranges the film widely. Nine more had saddles whose filled level lay over r²SCAN's conduction edge or within 0.3 eV of it, and at least four of those ionised. Even with their electrons kept at the defect, the nine fell by 25% on average (17% in HSE06 at those structures), and two by over 75%. We found no measured barrier or rate that is known to be this defect's, so these values are unchecked. Models of films' anneals and transistors' drift that were built on like calculations have missed their tests against measurements."], "members": [{"member": "cell 1, site 112", "r²SCAN": 0.95, "HSE06": 0.87, "DD-PBE0": 0.86, "HISS": 0.77, "HSE06, relaxed": 0.86}, {"member": "cell 2, site 149", "r²SCAN": 0.53, "HSE06": 0.52, "DD-PBE0": 0.52, "HISS": 0.53, "HSE06, relaxed": 0.59}, {"member": "cell 3, site 104", "r²SCAN": 2.19, "HSE06": 2.09, "DD-PBE0": 2.09, "HISS": 2.07, "HSE06, relaxed": 2.09}, {"member": "cell 4, site 83", "r²SCAN": 0.26, "HSE06": 0.24, "DD-PBE0": 0.24, "HISS": 0.22, "HSE06, relaxed": 0.24}, {"member": "cell 5, site 119", "r²SCAN": 0.21, "HSE06": 0.24, "DD-PBE0": 0.24, "HISS": 0.28, "HSE06, relaxed": 0.24}, {"member": "cell 7, site 178", "r²SCAN": 0.43, "HSE06": 0.38, "DD-PBE0": 0.38, "HISS": 0.35, "HSE06, relaxed": 0.39}, {"member": "cell 8, site 117", "r²SCAN": 0.94, "HSE06": 0.92, "DD-PBE0": 0.92, "HISS": 0.96, "HSE06, relaxed": 0.91}], "agreement": {"margin": 0.05, "all methods": {"on_each_member's_sign": {"agree": 7, "disagree": 0}, "on_each_pair's_order": {"agree": 19, "disagree": 0, "too_close_to_tell": 2}}, "HSE06 against r²SCAN": {"on_each_member's_sign": {"agree": 7, "disagree": 0}, "on_each_pair's_order": {"agree": 19, "disagree": 0, "too_close_to_tell": 2}, "mean_difference": -0.0357, "mean_absolute_difference_as_percent_of_the_mean_size": 5.6, "mean_absolute_difference_in_changes_between_members_as_percent_of_their_mean_size": 7.2}, "DD-PBE0 against r²SCAN": {"on_each_member's_sign": {"agree": 7, "disagree": 0}, "on_each_pair's_order": {"agree": 19, "disagree": 0, "too_close_to_tell": 2}, "mean_difference": -0.0371, "mean_absolute_difference_as_percent_of_the_mean_size": 5.8, "mean_absolute_difference_in_changes_between_members_as_percent_of_their_mean_size": 7.4}, "HISS against r²SCAN": {"on_each_member's_sign": {"agree": 7, "disagree": 0}, "on_each_pair's_order": {"agree": 19, "disagree": 0, "too_close_to_tell": 2}, "mean_difference": -0.0471, "mean_absolute_difference_as_percent_of_the_mean_size": 9.3, "mean_absolute_difference_in_changes_between_members_as_percent_of_their_mean_size": 14.2}, "HSE06, relaxed against r²SCAN": {"on_each_member's_sign": {"agree": 7, "disagree": 0}, "on_each_pair's_order": {"agree": 19, "disagree": 0, "too_close_to_tell": 2}, "mean_difference": -0.0271, "mean_absolute_difference_as_percent_of_the_mean_size": 6.7, "mean_absolute_difference_in_changes_between_members_as_percent_of_their_mean_size": 9.5}}}]}